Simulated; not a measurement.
{"reaction": "SiHCl3 + NH3 → SiCl3(NH2) + H2", "what": "Exchange of H in trichlorosilane (TCS) with NH3, in the gas", "ligands": {"NH2": "amido"}, "about": "Each species is calculated as one uncharged molecule in vacuum, in its lowest form found, whatever its form in a real solid, liquid or vapour. Molecules are chosen to fill series, and some have never been made.", "series": ["Exchange of X in SiCl3X with NH3, in the gas", "Exchange of H in SiHZ3 with NH3, in the gas", "Exchange of H in SiHCl3 with a co-reactant, in the gas"], "method": {"program": "The DFT code, in Gaussian basis sets, with all electrons and scalar relativity (X2C).", "structures": "Shapes, conformers and spins were searched with the learned potential OrbMol-v2. The lowest few of each spin were then relaxed in PBE0-D3(BJ), which also gave the harmonic vibrations. That used x2c-TZVPPall on C and H, and the energies' basis on other atoms.", "energies": "Single points on those structures, each with a search for lower electronic states, in x2c-TZVPPall (quadruple zeta from K on) with added diffuse functions, and with no counterpoise correction. Open shells are unrestricted, and so is a singlet where that lowers it. Each species has the spin that is lowest in ωB97M-V, which is the main method. ωB97M(2) is a double hybrid.", "CCSD(T)": "On restricted Hartree–Fock orbitals, in x2c-TZVPPall, plus MP2's change on going to x2c-QZVPPall with added diffuse functions. Hf to Hg instead have cc-pwCVTZ-PP and cc-pwCVQZ-PP, with core potentials. The valence is correlated, with any shells just under it, and the rest is frozen. It isn't extrapolated to a complete basis.", "thermal_terms": "An ideal gas at 1 bar, of rigid rotors with PBE0-D3(BJ)'s unscaled harmonic vibrations. The entropy of modes under about 100 cm⁻¹ is damped by Grimme's formula. Only one conformer counts, so entropies and free energies of floppy molecules are rough. All the methods share these terms, and the spin–orbit shift.", "charges_and_bond_orders": "Intrinsic charges and spin populations come from the DFT code's own form of intrinsic atomic orbitals, and bond orders are Wiberg–Mayer indices in similar orbitals.", "spin_orbit_coupling": "Only degenerate radicals' first-order lowering is counted, from their PBE0 orbitals, or for a free atom from the DFT code's built-in PBE atom."}, "check_against_measurements": "On 30 measured exchange enthalpies (nearly all the mean, per ligand, of replacing all of a centre's halides, methyls or hydrides with HF or water), ωB97M-V is off by a mean of 5 kJ/mol (11%), and passes the marks that were set beforehand. Its changes between like molecules are 19% off, and 58 of the 58 clear ones have the right sign. The other methods' mean errors are PBE0-D3(BJ) 15% on 32, r²SCAN-D4 10% on 32, ωB97M(2) 9.7%, CCSD(T) 7.6%. Cases that the two ωB97M functionals were probably fitted to don't count for those.", "check_of_the_search": "Of 139 random reactions that were searched again, with 2.5 times the effort and other random starts, 0 of 263 species and 2 of 32 saddles came out over 4 kJ/mol lower. The largest fall in a barrier was 41 kJ/mol (13%). The reaction enthalpies moved by a mean of 0.1 kJ/mol (0.04%). That leaves out 1 whose repeat hadn't ended.", "products_less_reactants": {"enthalpy_at_298_K_kJ_per_mol": {"ωB97M-V": -60.1, "PBE0-D3(BJ)": -54.8, "r²SCAN-D4": -62.3, "ωB97M(2)": -58.8, "CCSD(T)": -59.1}, "agreement": "The 5 values agree on its sign. They span 8 kJ/mol, or 13% of ωB97M-V's.", "its_parts_kJ_per_mol": {"ωB97M-V electronic energy": -45.9, "spin–orbit shift": 0.0, "PBE0-D3(BJ) zero-point energy": -18.0, "heating to 298 K": 3.9}, "PBE0-D3(BJ)_entropy_at_298_K_J_per_mol_K": -18, "ωB97M-V_Gibbs_energy_at_1_bar_kJ_per_mol": {"298 K": -55, "500 K": -52, "700 K": -51}, "D3(BJ)_dispersion's_part_of_PBE0's_value_kJ_per_mol": -5.0}, "barrier": {"path": "One step, in the reactant's spin, in which one molecule of the co-reactant binds to the centre, and passes a hydrogen to the leaving ligand's donor atom. No other mechanism was searched, and one may be faster. Any complex of the two reactants isn't calculated here. Where a Lewis acid meets a base such as NH3 or H2O, the barrier from their complex can be higher by 100 kJ/mol or more.", "search": "It's the lowest found in 16 tries with the learned potential OrbMol-v2, refined in PBE0-D3(BJ). It was followed downhill to both sides in PBE0-D3(BJ) too.", "check_against_measurements": "This kind of step is unchecked, as the check had no such case. A check on 9 measured activation energies (of β-hydride elimination from alkyls of B, Al and Ga, and of the decay of SiH4, Si2H6 and GeH4) missed its marks, as only 5 gave a saddle in PBE0. With ωB97M-V added for such saddles, 9 of the same cases give one, and ωB97M-V is off by a mean of 10 kJ/mol (6.3%), and most on Si2H6, whose saddle lies under its products. Its changes between like molecules are 83% off, and too few are clear for a verdict.", "from_the_separate_reactants_to_the_saddle_without_tunnelling": {"enthalpy_at_298_K_kJ_per_mol": {"ωB97M-V": 154.3, "PBE0-D3(BJ)": 138.6, "r²SCAN-D4": 137.1, "ωB97M(2)": 160.8, "CCSD(T)": 163.6}, "agreement": "The 5 values agree on its sign. They span 27 kJ/mol, or 17% of ωB97M-V's.", "its_parts_kJ_per_mol": {"ωB97M-V electronic energy": 163.1, "spin–orbit shift": 0.0, "PBE0-D3(BJ) zero-point energy": -4.5, "heating to 298 K": -4.2}, "PBE0-D3(BJ)_entropy_at_298_K_J_per_mol_K": -143, "ωB97M-V_Gibbs_energy_at_1_bar_kJ_per_mol": {"298 K": 197, "500 K": 227, "700 K": 256}, "D3(BJ)_dispersion's_part_of_PBE0's_value_kJ_per_mol": -10.6}, "saddle_in_PBE0-D3(BJ)": {"imaginary_wavenumber_cm⁻¹": 1476, "breaking": [{"bond": "N–H", "length_Å": 1.281, "order": 0.42}, {"bond": "Si–H", "length_Å": 1.746, "order": 0.36}], "forming": [{"bond": "H–H", "length_Å": 1.06, "order": 0.34}, {"bond": "Si–N", "length_Å": 1.835, "order": 0.61}], "moving_hydrogen's_intrinsic_charge_e": 0.26, "centre's_intrinsic_charge_e": 1.16, "atoms_Å": "Si 0.000 0.000 0.000; H 0.291 -1.474 -0.889; Cl -0.222 1.905 0.867; Cl 1.164 -0.849 1.462; Cl -1.989 -0.428 -0.271; N 0.898 0.528 -1.510; H 0.728 -0.742 -1.518; H 1.819 0.920 -1.350; H 0.377 1.130 -2.139"}}, "rates": {"method": "Transition-state theory for this one path, with no tunnelling or recrossing, for a free precursor molecule in 100 Pa of the co-reactant. It's capped where the step or its reverse would outrun the collisions of hard spheres 5 Å across. Where the two bind by over about 90 kJ/mol, most of the precursor can be held as their complex, and reacts more slowly than this. It's the forward rate alone, in the high-pressure limit, so a small molecule at a reactor's pressure can be far slower, and a surface far faster. The rates aren't checked against measurements, and an error of 10 kJ/mol changes one 8-fold at 300 °C. The methods share their entropies, whose error can be tenfold too, and isn't in the spread.", "200 °C": {"log10_of_the_rate_per_s": {"ωB97M-V": -14.6, "PBE0-D3(BJ)": -12.9, "r²SCAN-D4": -12.7, "ωB97M(2)": -15.3, "CCSD(T)": -15.6}, "spread_across_methods_in_powers_of_ten": 2.9, "in_ωB97M-V": {"set_by": "the saddle", "ΔH_kJ_per_mol": 155, "log10_of_the_prefactor_of_exp(−ΔH/RT)_per_s": 2.5}}, "300 °C": {"log10_of_the_rate_per_s": {"ωB97M-V": -11.6, "PBE0-D3(BJ)": -10.2, "r²SCAN-D4": -10.0, "ωB97M(2)": -12.2, "CCSD(T)": -12.4}, "spread_across_methods_in_powers_of_ten": 2.4, "in_ωB97M-V": {"set_by": "the saddle", "ΔH_kJ_per_mol": 155, "log10_of_the_prefactor_of_exp(−ΔH/RT)_per_s": 2.6}}, "400 °C": {"log10_of_the_rate_per_s": {"ωB97M-V": -9.4, "PBE0-D3(BJ)": -8.2, "r²SCAN-D4": -8.1, "ωB97M(2)": -9.9, "CCSD(T)": -10.2}, "spread_across_methods_in_powers_of_ten": 2.1, "in_ωB97M-V": {"set_by": "the saddle", "ΔH_kJ_per_mol": 156, "log10_of_the_prefactor_of_exp(−ΔH/RT)_per_s": 2.7}}}, "species": [{"species": "SiHCl3", "name": "trichlorosilane (TCS)", "formula": "HCl3Si", "spin": "singlet", "starts_relaxed": {"by the learned potential": 16, "by DFT, until clearly higher": 3}, "in_PBE0-D3(BJ)": {"bonds_to_the_centre": [{"ligand": "H", "count": 1, "distances_Å": {"Si–H": 1.468}, "bond_order": 0.87, "relaxed_force_constant_N_per_m": 304, "ligand's_intrinsic_charge_e": -0.12}, {"ligand": "Cl", "count": 3, "distances_Å": {"Si–Cl": 2.03}, "bond_order": 0.91, "relaxed_force_constant_N_per_m": 300, "ligand's_intrinsic_charge_e": -0.3}], "angles_degrees": {"Cl–Si–Cl": [109, 110], "Cl–Si–H": [109]}, "centre's_charge_e": {"intrinsic": 1.02, "Bader": 2.89}, "dipole_moment_D": 0.8, "highest_filled_level_eV": -9.41, "orbital_gap_eV": 8.99, "zero_point_energy_kJ_per_mol": 37.0, "entropy_at_298_K_J_per_mol_K": 315, "strongest_harmonic_infrared_bands_[cm⁻¹,km/mol]": [[248, 6], [493, 23], [600, 275], [796, 242], [2303, 48]], "atoms_Å": "Si 0.000 0.000 0.000; H 1.067 -0.808 -0.602; Cl 0.618 1.927 0.159; Cl -0.438 -0.725 1.845; Cl -1.654 -0.085 -1.173"}}, {"species": "NH3", "name": "ammonia", "formula": "H3N", "smiles": "N", "spin": "singlet"}, {"species": "SiCl3(NH2)", "name": "aminotrichlorosilane", "formula": "H2Cl3NSi", "spin": "singlet", "starts_relaxed": {"by the learned potential": 24, "by DFT, until clearly higher": 3}, "in_PBE0-D3(BJ)": {"bonds_to_the_centre": [{"ligand": "Cl", "count": 2, "distances_Å": {"Si–Cl": 2.032}, "bond_order": 0.89, "relaxed_force_constant_N_per_m": 296, "ligand's_intrinsic_charge_e": -0.31}, {"ligand": "Cl", "count": 1, "distances_Å": {"Si–Cl": 2.043}, "bond_order": 0.86, "relaxed_force_constant_N_per_m": 280, "ligand's_intrinsic_charge_e": -0.32}, {"ligand": "NH2", "count": 1, "distances_Å": {"Si–N": 1.683}, "bond_order": 0.9, "relaxed_force_constant_N_per_m": 444, "ligand's_intrinsic_charge_e": -0.32}], "angles_degrees": {"Cl–Si–Cl": [107, 111], "Cl–Si–N": [108, 115]}, "centre's_charge_e": {"intrinsic": 1.26, "Bader": 3.02}, "dipole_moment_D": 2.35, "highest_filled_level_eV": -8.4, "orbital_gap_eV": 7.85, "zero_point_energy_kJ_per_mol": 83.2, "entropy_at_298_K_J_per_mol_K": 359, "strongest_harmonic_infrared_bands_[cm⁻¹,km/mol]": [[344, 141], [592, 360], [848, 89], [922, 120], [1567, 72]], "atoms_Å": "Si 0.000 0.000 0.000; Cl -0.602 -1.323 -1.420; Cl 0.268 1.853 -0.788; Cl -1.519 0.146 1.359; N 1.474 -0.527 0.618; H 2.049 0.090 1.168; H 1.614 -1.496 0.852"}}, {"species": "H2", "name": "hydrogen", "formula": "H2", "smiles": "[H][H]", "spin": "singlet"}], "run_times": ["search over shapes, conformers and spins, with the learned potential OrbMol-v2, 4 runs (2 to 7 atoms): 10 to 46 s each on 4 vCPUs (AMD EPYC).", "PBE0-D3(BJ) relaxations and vibrations, in the DFT code, 4 runs (2 to 7 atoms): 3 to 117 s each on 4 vCPUs (AMD EPYC).", "single points in four functionals, with PBE0's charges and bond orders, in the DFT code, 5 runs (2 to 9 atoms): 10 to 37 s each on 4 vCPUs (AMD EPYC).", "CCSD(T) in a triple-zeta basis, and MP2 in a quadruple-zeta one, in the DFT code, 2 runs (5 to 7 atoms): 10 to 20 s each on 8 vCPUs (AMD EPYC).", "CCSD(T) in a triple-zeta basis, and MP2 in a quadruple-zeta one, in the DFT code, 2 runs (2 to 4 atoms): 3 s each on 4 vCPUs (AMD EPYC).", "search for the saddle point, with the learned potential OrbMol-v2 (9 atoms): 70 s on 4 vCPUs (Intel Xeon).", "PBE0-D3(BJ) saddle search and vibrations, in the DFT code (9 atoms): 120 s on 4 vCPUs (AMD EPYC).", "CCSD(T) in a triple-zeta basis, and MP2 in a quadruple-zeta one, in the DFT code (9 atoms): 20 s on 16 vCPUs (AMD EPYC)."]}